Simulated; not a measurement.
{"formula": "Pd2Pt9In", "space_group": "P4/mmm", "property": "electric field gradients and quadrupole couplings", "method": {"name": "r²SCAN", "program": "our DFT code", "known_error": "These runs use's own PAW data, which differ from the ground state's."}, "notes": ["The gradients are for atoms at rest. Vzz is the tensor's principal value of largest size. A coupling is the size of eQVzz/h, for the isotope's tabulated quadrupole moment Q (Stone, IAEA, INDC(NDS)-0833, 2021). A site's number counts its element's sites in the structure's order.", "Spin–orbit coupling is left out, which can move the gradients at and beside Pt and In. In our tests it moved some heavy elements' by next to nothing, and Bi's in Bi₂Se₃ by over half."], "caution": "Some of these results are doubtful; see the notes after them.", "structure": {"cell": {"a": 3.954, "c": 11.891}, "sites": [["Pd", "2g", 0, 0, 0.3369], ["Pt", "1c", 0.5, 0.5, 0], ["Pt", "2e", 0, 0.5, 0.5], ["Pt", "2h", 0.5, 0.5, 0.3346], ["Pt", "4i", 0, 0.5, 0.1705], ["In", "1a", 0, 0, 0]], "relaxed_in": "r²SCAN", "starting_structure": "a calculated one from the Alexandria database"}, "values": {"sites": {"Pd": {"Vzz_1e21_V_per_m2": -1.65, "asymmetry": 0.0, "isotope": "105Pd", "quadrupole_coupling_size_MHz": 26.3, "highest_NQR_line_MHz": 7.9}, "Pt1": {"Vzz_1e21_V_per_m2": -10.0, "asymmetry": 0.0, "Vzz_axis": "along c"}, "Pt2": {"Vzz_1e21_V_per_m2": 4.72, "asymmetry": 0.03, "Vzz_axis": "at right angles to c"}, "Pt3": {"Vzz_1e21_V_per_m2": 2.1, "asymmetry": 0.0, "Vzz_axis": "along c"}, "Pt4": {"Vzz_1e21_V_per_m2": -2.74, "asymmetry": 0.68, "Vzz_axis": "at right angles to c"}, "In": {"Vzz_1e21_V_per_m2": -0.78, "asymmetry": 0.0, "isotope": "115In", "quadrupole_coupling_size_MHz": 14.6, "highest_NQR_line_MHz": 2.43}}}, "ground_state": {"method": "r²SCAN", "program": "our DFT code", "energy_above_hull_meV_per_atom": 8, "magnetic_order": "none"}, "notes_on_the_results": {"notes": ["At Pt3, a coarser mesh of k-points changes the gradient by 5%.", "At Pt4, a coarser mesh of k-points changes the gradient by 5%.", "By Löwdin's projections in our DFT code, Pt1's d orbitals hold 9.03 electrons, and dxy + dx²−y² − (dxz + dyz)/2 − dz² is +0.05, with z along the axis of Vzz; Pt2's d orbitals hold 8.95 electrons, and dxy + dx²−y² − (dxz + dyz)/2 − dz² is +0.07, with z along the axis of Vzz; Pt4's d orbitals hold 8.99 electrons, and dxy + dx²−y² − (dxz + dyz)/2 − dz² is +0.08, with z along the axis of Vzz. These counts move charge from anions to cations, so they compare only between sites with like neighbours, and to about 0.03 electron. A positive imbalance makes Vzz more positive, but uneven p orbitals, which aren't counted, often outweigh it.", "The gradient at Pd, Pt1, Pt2, Pt3 and Pt4 is what is left of large parts that cancel. In our repeats of gradients over 0.3 × 10²¹ V/m² that passed our other checks, our DFT code's and VASP's sizes differed by over a quarter at 3 of 36 sites of Pd.", "At Pd and In, a coarser mesh of k-points may change the gradient by up to a quarter, or by 0.04 × 10²¹ V/m² where it is small.", "We haven't compared a gradient at Pt1, Pt2, Pt3 and Pt4 with measurement, so the known error doesn't cover it."]}, "run_times": {"this_property": ["Our DFT code, r²SCAN single point with electric field gradients (12 atoms, 1,014 k-points): 4.2 min on 4 vCPUs (Intel Xeon).", "Our DFT code, r²SCAN single point with electric field gradients on a coarser k-mesh as a check (12 atoms, 486 k-points): 68 s on 4 vCPUs (Intel Xeon).", "Our DFT code, r²SCAN single point (12 atoms, 486 k-points): 55 s on 4 vCPUs (Intel Xeon).", "Together these used 25 vCPU-minutes."]}}